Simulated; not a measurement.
{"formula": "TiAuZnAl", "space_group": "Pmmm", "property": "magnetic moments under pressure", "method": {"name": "r²SCAN, from cells of slightly less and more volume with the shape and atoms relaxed, at 0 K", "program": "dft", "known_error": "In our tests of r²SCAN on three strongly magnetic metals, the net moment's fall with pressure was within 12% of the measured one in two of them, but three times too small in YFe₂, and in 29 crystals whose d ln m/d ln V was 1 or more, another meta-GGA found no magnetic order in half, and typically differed by a factor of two in the rest."}, "notes": ["The values leave out spin–orbit coupling."], "caution": "The crystal's structure or ground state is in some doubt; see the notes after the results.", "structure": {"cell": {"a": 3.897, "b": 4, "c": 4.011}, "sites": [["Ti", "1a", 0, 0, 0], ["Au", "1g", 0, 0.5, 0.5], ["Zn", "1f", 0.5, 0.5, 0], ["Al", "1d", 0.5, 0, 0.5]], "relaxed_in": "r²SCAN", "starting_structure": "a calculated one from the Alexandria database"}, "values": {"log_moment_slope_with_log_volume": 4.76, "hydrostatic_bulk_modulus_GPa": 129}, "ground_state": {"method": "r²SCAN", "program": "dft", "energy_above_hull_meV_per_atom": 28, "magnetic_order": "antiferromagnetic"}, "notes_on_the_results": {"notes": ["With 2% less and more volume (steps of 0.02 in ln V), and the shape and atoms relaxed, in the same magnetic order, the pressure changes by +2.70 and −2.44 GPa, which is a bulk modulus of 129 GPa. Each 1% of volume changes a by 0.41%, b by 0.28% and c by 0.31%.", "The integral of the spin density's size, which is 0.23 μB per atom, changes by −9.39% when squeezed and by +9.63% when stretched, so d ln m/d ln V is 4.76.", "The remaining notes are on the crystal's structure and ground state.", "Only some starts reach its moments, and DFT often gives such a metal moments that the real one lacks, so this one's may not be real."]}, "run_times": {"this_property": ["r²SCAN relaxation in a fixed cell, 8 runs (8 atoms, 700 k-points, spin-polarised, 1 step): 7 to 13 s each on 16 vCPUs, summing to 92 s."]}}